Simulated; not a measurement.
{"material": "amorphous B₅₅Zr₂₁Si₁₈Al₆ oxynitride with 39% N", "family": "silicate glasses and oxynitrides", "design": {"base": "B", "second": "Al", "second_percent": 6, "third": "Si", "third_percent": 18, "fourth": "Zr", "fourth_percent": 21, "nitrogen": 39}, "nominal_atomic_percent": {"Al": 2.48, "B": 22.74, "N": 22.87, "O": 35.78, "Si": 7.44, "Zr": 8.68}, "method": "One cell of this glass, which learned potentials quenched from the melt and DFT then relaxed. One cell's values scatter about the glass's. Springs kept the hot anions from pairing. So fast a quench leaves more disorder than a real glass has, and the composition may really crystallise or unmix. VASP then calculated the cells in r²SCAN+rVV10 at one k-point, without spin. A cell counts as relaxed if no force is over 0.15 eV/Å. A learned potential proposes how the ions follow a strain or a field, and directions in which it slides are pinned. That can leave one cell's modulus a fifth too high. The moduli are Voigt's averages, an upper bound. Neighbours are counted within 1.32 times the cation's usual distance to its three nearest anions, and their means are over the cations. The mean bond length averages each kind of bond's median. The formation energy is from the elements' crystals and molecules, whose runs had their own cutoff and k-meshes, with no correction. The electrons' responses are plain r²SCAN's. The spectrum is of independent electrons on a finer mesh, with the empty bands raised by HSE06's shift. Tauc's line is fitted where α is 30,000 to 200,000 per cm, and no gap is given where it ends well below the cells' lowest transitions. The index is at 633 nm, from ε∞ in a finite field, with that spectrum's dispersion.", "check_against_measurements": {"summary": "Against measurements on dense films and bulk glasses of oxides and oxynitrides, this method's mean error, and its root-mean-square error in a change, were: density 1% low and 5% (45 cases); Young's modulus 18% low and 21% (29 cases); index 1% high and 3% (34 cases); dielectric constant κ 3% low and 37% (76 cases); Tauc gap 13% low and 23% (31 cases, and 1 with no value). Over amorphous materials of all sorts, they were 1% high and 2% for 50 bond lengths, and 1% high and 13% for 53 coordination numbers. No formation energy or thermal conductivity was compared.", "properties": {"density": {"bar": "met", "least_change_taken_as_resolved": "12%"}, "Young's modulus": {"bar": "missed, with an error in a change of 21% (23% among films), against a bar of 11% and 64% for predicting no change", "least_change_taken_as_resolved": "26%"}, "refractive index": {"bar": "missed, with an error in a change of 4.1% among films, against a bar of 3.5% and 19% for predicting no change", "least_change_taken_as_resolved": "7%"}, "dielectric constant κ": {"bar": "missed, with an error in a change of 37% (45% among films), against a bar of 15% and 90% for predicting no change", "least_change_taken_as_resolved": "57%"}, "Tauc gap": {"bar": "missed, with an error in a change of 23%, against a bar of 9% and 39% for predicting no change", "least_change_taken_as_resolved": "26%"}, "mean bond length": {"bar": "missed, with an error in a change of 2.7% among films, against a bar of 2% and 22% for predicting no change", "least_change_taken_as_resolved": "4%"}, "mean coordination number": {"bar": "missed, with an error in a change of 13% (15% among films), against a bar of 10% and 69% for predicting no change", "least_change_taken_as_resolved": "17%"}}}, "atoms_in_the_cell": {"Al": 3, "B": 23, "N": 22, "O": 36, "Si": 7, "Zr": 8}, "density_g_per_cm3": 2.981, "youngs_modulus_gpa": 94.776, "mean_coordination": 3.951, "mean_bond_length_angstrom": 1.735, "formation_energy_ev_per_atom": -2.142, "static_dielectric_constant": 7.68, "refractive_index": 1.84, "tauc_gap_ev": 3.916, "bulk_modulus_gpa": 68.836, "shear_modulus_gpa": 37.298, "electronic_dielectric_constant": 3.28, "hse06_gap_between_levels_at_gamma_ev": 3.726, "failures": [], "structure_from_the_learned_potential": {"cubic_cell_side_angstrom": 10.635, "positions_angstrom": {"Al": [[8.004, 0.232, 5.252], [8.92, 7.89, 4.444], [0.147, 10.438, 4.448]], "B": [[8.366, 3.687, 8.251], [9.943, 9.468, 6.858], [9.643, 2.234, 3.633], [1.816, 6.291, 3.999], [8.373, 5.373, 1.141], [8.54, 2.657, 6.482], [5.797, 9.622, 10.355], [4.339, 10.498, 3.777], [9.761, 5.979, 3.295], [0.838, 4.06, 3.582], [5.473, 3.441, 4.396], [10.269, 8.249, 9.174], [3.076, 6.698, 7.496], [2.646, 0.019, 5.823], [8.806, 3.696, 1.906], [4.613, 7.934, 9.158], [5.065, 6.469, 5.917], [5.119, 1.101, 9.281], [6.017, 3.305, 8.665], [8.289, 3.493, 10.066], [0.876, 7.665, 7.805], [6.691, 4.759, 6.788], [4.71, 3.297, 10.507]], "N": [[8.755, 5.968, 4.558], [3.918, 10.634, 5.139], [8.849, 2.403, 2.497], [3.932, 5.929, 6.548], [0.585, 5.47, 3.924], [10.197, 8.304, 7.697], [9.968, 2.724, 6.502], [4.596, 3.423, 3.197], [9.448, 3.731, 9.198], [2.001, 3.451, 3.105], [4.845, 2.61, 9.252], [9.807, 7.51, 2.831], [8.064, 4.01, 0.712], [7.356, 3.048, 9.052], [9.464, 9.394, 5.449], [5.318, 0.277, 10.387], [6.347, 5.792, 5.817], [3.49, 5.585, 1.506], [8.094, 4.151, 6.862], [1.529, 0.709, 5.24], [9.258, 5.056, 2.24], [5.732, 4.291, 7.704]], "O": [[2.696, 10.368, 7.163], [2.314, 3.085, 6.248], [5.377, 4.475, 0.069], [0.936, 7.624, 9.241], [4.792, 3.031, 5.501], [9.459, 8.533, 10.184], [0.895, 5.007, 10.342], [2.845, 5.731, 8.613], [5.09, 9.452, 3.373], [8.314, 10.496, 1.564], [4.02, 0.91, 2.894], [7.138, 0.596, 3.777], [9.588, 1.073, 4.325], [6.356, 1.857, 1.723], [0.27, 5.178, 7.614], [3.954, 2.659, 0.828], [6.796, 3.814, 4.276], [4.295, 7.255, 10.28], [6.219, 5.991, 2.995], [3.028, 5.659, 4.053], [1.715, 7.642, 3.874], [5.049, 7.81, 5.415], [1.838, 7.293, 6.972], [7.354, 8.299, 3.744], [7.716, 6.498, 0.767], [7.742, 1.629, 6.278], [0.602, 9.775, 2.92], [10.266, 0.056, 7.368], [5.248, 0.671, 7.952], [3.879, 7.903, 8.004], [6.544, 9.743, 5.785], [1.422, 7.765, 1.245], [5.609, 8.871, 9.055], [10.414, 3.301, 4.081], [1.452, 3.016, 8.647], [6.377, 8.746, 0.655]], "Si": [[7.657, 1.112, 2.355], [4.823, 2.104, 2.058], [0.418, 4.249, 8.998], [6.043, 8.79, 4.525], [3.292, 4.573, 2.825], [0.757, 8.201, 2.64], [7.081, 5.466, 4.287]], "Zr": [[4.732, 9.74, 7.037], [3.657, 4.127, 7.517], [5.456, 6.172, 1.099], [2.249, 6.401, 0.036], [10.078, 4.707, 5.904], [3.029, 2.258, 4.579], [8.332, 8.552, 1.209], [0.868, 1.642, 7.159]]}}, "structure_relaxed_by_dft": {"cubic_cell_side_angstrom": 10.604, "positions_angstrom": {"Al": [[7.962, 0.222, 5.197], [8.898, 7.876, 4.435], [0.156, 10.463, 4.454]], "B": [[8.312, 3.619, 8.215], [9.909, 9.461, 6.846], [9.629, 2.242, 3.587], [1.831, 6.322, 4.01], [8.352, 5.376, 1.13], [8.596, 2.585, 6.467], [5.719, 9.567, 10.394], [4.302, 10.409, 3.737], [9.755, 5.973, 3.282], [0.861, 4.071, 3.58], [5.634, 3.266, 4.256], [10.201, 8.263, 9.17], [3.032, 6.723, 7.483], [2.644, 0.034, 5.797], [8.783, 3.702, 1.87], [4.543, 7.962, 9.138], [5.017, 6.371, 5.896], [5.068, 1.059, 9.336], [5.957, 3.185, 8.594], [8.202, 3.493, 10.035], [0.828, 7.667, 7.792], [6.615, 4.59, 6.688], [4.652, 3.325, 10.471]], "N": [[8.723, 5.967, 4.547], [3.882, 10.507, 5.097], [8.86, 2.393, 2.427], [3.903, 5.897, 6.612], [0.606, 5.488, 3.909], [10.108, 8.292, 7.697], [10.018, 2.721, 6.494], [4.627, 3.446, 3.165], [9.384, 3.696, 9.173], [2.053, 3.478, 3.163], [4.794, 2.557, 9.266], [9.794, 7.505, 2.831], [7.99, 4.026, 0.708], [7.296, 2.995, 9.026], [9.442, 9.385, 5.437], [5.214, 0.248, 10.465], [6.257, 5.627, 5.731], [3.484, 5.628, 1.523], [8.056, 4.062, 6.822], [1.544, 0.756, 5.224], [9.254, 5.054, 2.215], [5.643, 4.086, 7.568]], "O": [[2.722, 10.453, 7.171], [2.535, 3.023, 6.302], [5.291, 4.529, 10.575], [0.915, 7.66, 9.235], [5.112, 2.52, 5.245], [9.404, 8.541, 10.194], [0.815, 5.038, 10.36], [2.763, 5.817, 8.655], [5.045, 9.358, 3.318], [8.24, 10.479, 1.492], [4.015, 0.892, 2.876], [7.113, 0.616, 3.726], [9.547, 1.096, 4.3], [6.333, 1.91, 1.688], [0.217, 5.21, 7.615], [3.882, 2.719, 0.843], [6.926, 3.763, 4.133], [4.189, 7.31, 10.265], [6.196, 5.993, 2.96], [3.06, 5.712, 4.07], [1.709, 7.677, 3.898], [5.068, 7.712, 5.39], [1.788, 7.308, 6.943], [7.353, 8.304, 3.694], [7.703, 6.504, 0.751], [7.813, 1.538, 6.319], [0.575, 9.805, 2.919], [10.303, 0.067, 7.363], [5.308, 0.646, 8.006], [3.836, 7.939, 7.963], [6.509, 9.699, 5.726], [1.422, 7.824, 1.261], [5.583, 8.854, 9.062], [10.379, 3.321, 4.05], [1.476, 3.116, 8.634], [6.289, 8.657, 0.701]], "Si": [[7.63, 1.14, 2.302], [4.783, 2.098, 2.018], [0.365, 4.284, 9.003], [6.005, 8.718, 4.477], [3.332, 4.608, 2.85], [0.757, 8.234, 2.658], [7.071, 5.423, 4.224]], "Zr": [[4.749, 9.741, 7.025], [3.549, 4.149, 7.691], [5.418, 6.227, 1.067], [2.193, 6.432, 0.074], [10.034, 4.702, 5.885], [3.155, 2.226, 4.565], [8.285, 8.521, 1.253], [0.96, 1.617, 7.183]]}}, "run_times": ["melt and quench on the learned potential PET-MAD-S 1.6 (with VASP's single points, to correct its pressure), 6 runs (97 to 102 atoms): 5,649 to 7,595 s each on 4 vCPUs (AMD EPYC).", "r²SCAN+rVV10 relaxation in VASP, 6 runs (97 to 102 atoms): 227 to 694 s each on 16 vCPUs (AMD EPYC, Intel Xeon).", "r²SCAN response to a field in VASP, 4 runs (97 to 99 atoms): 732 to 1,732 s each on 16 vCPUs (AMD EPYC, Intel Xeon).", "r²SCAN+rVV10 force constants in VASP, 4 runs (97 to 99 atoms): 582 to 762 s each on 16 vCPUs (AMD EPYC, Intel Xeon).", "r²SCAN+rVV10 elastic constants in VASP, 5 runs (97 to 99 atoms): 701 to 838 s each on 16 vCPUs (AMD EPYC, Intel Xeon).", "HSE06 levels in VASP, 4 runs (97 to 99 atoms): 148 to 256 s each on 16 vCPUs (AMD EPYC).", "r²SCAN optical spectrum in VASP, 4 runs (97 to 99 atoms): 397 to 701 s each on 16 vCPUs (AMD EPYC, Intel Xeon).", "r²SCAN+rVV10 elastic constants in VASP, with no result: 1,032 s on 16 vCPUs (AMD EPYC)."]}